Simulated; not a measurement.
{"formula": "La2Ir3CuSb4", "space_group": "P-4m2", "property": "electric field gradients and quadrupole couplings", "method": {"name": "r²SCAN", "program": "dft", "known_error": "These runs use's own PAW data, which differ from the ground state's."}, "notes": ["The gradients are for atoms at rest. Vzz is the tensor's principal value of largest size. A coupling is the size of eQVzz/h, for the isotope's tabulated quadrupole moment Q (Stone, IAEA, INDC(NDS)-0833, 2021). A site's number counts its element's sites in the structure's order.", "Spin–orbit coupling is left out, which can move the gradients at and beside Ir and Sb. In our tests it moved some heavy elements' by next to nothing, and Bi's in Bi₂Se₃ by over half."], "caution": "Some of these results are doubtful; see the notes after them.", "values": {"sites": {"La": {"Vzz_1e21_V_per_m2": -3.26, "asymmetry": 0.37, "isotope": "139La", "quadrupole_coupling_size_MHz": 16.2, "highest_NQR_line_MHz": 3.43}, "Ir1": {"Vzz_1e21_V_per_m2": -9.39, "asymmetry": 0.0, "Vzz_axis": "along c", "isotope": "191Ir", "quadrupole_coupling_size_MHz": 185, "highest_NQR_line_MHz": 92.6}, "Ir2": {"Vzz_1e21_V_per_m2": -7.72, "asymmetry": 0.22, "Vzz_axis": "along c (towards a neighbouring Sb)", "isotope": "191Ir", "quadrupole_coupling_size_MHz": 152, "highest_NQR_line_MHz": 76.8}, "Cu": {"Vzz_1e21_V_per_m2": -0.87, "asymmetry": 0.0, "isotope": "63Cu", "quadrupole_coupling_size_MHz": 4.64, "highest_NQR_line_MHz": 2.32}, "Sb1": {"Vzz_1e21_V_per_m2": -10.9, "asymmetry": 0.0, "isotope": "121Sb", "quadrupole_coupling_size_MHz": 143, "highest_NQR_line_MHz": 43.0}, "Sb2": {"Vzz_1e21_V_per_m2": -11.4, "asymmetry": 0.0, "isotope": "121Sb", "quadrupole_coupling_size_MHz": 150, "highest_NQR_line_MHz": 45.0}, "Sb3": {"Vzz_1e21_V_per_m2": 3.43, "asymmetry": 0.81, "isotope": "121Sb", "quadrupole_coupling_size_MHz": 45.1, "highest_NQR_line_MHz": 12.3}}}, "structure": {"cell": {"a": 4.599, "c": 10.384}, "sites": [["La", "2g", 0, 0.5, 0.2438], ["Ir", "1a", 0, 0, 0], ["Ir", "2g", 0, 0.5, 0.6199], ["Cu", "1b", 0.5, 0.5, 0], ["Sb", "1c", 0.5, 0.5, 0.5], ["Sb", "1d", 0, 0, 0.5], ["Sb", "2g", 0, 0.5, 0.8713]], "relaxed_in": "r²SCAN", "starting_structure": "a calculated one from the Alexandria database"}, "ground_state": {"method": "r²SCAN", "program": "dft", "energy_above_hull_meV_per_atom": 39, "magnetic_order": "none"}, "notes_on_the_results": {"notes": ["By Löwdin's projections in the DFT code, Ir1's d orbitals hold 8.31 electrons, and dxy + dx²−y² − (dxz + dyz)/2 − dz² is +0.01, with z along the axis of Vzz; Ir2's d orbitals hold 8.25 electrons, and dxy + dx²−y² − (dxz + dyz)/2 − dz² is −0.13, with z along the axis of Vzz. These counts move charge from anions to cations, so they compare only between sites with like neighbours, and to about 0.03 electron. A positive imbalance makes Vzz more positive, but uneven p orbitals, which aren't counted, often outweigh it.", "The gradient at Ir1 and Ir2 is less sure than the known error says.", "At La, Cu, Sb1, Sb2 and Sb3, a coarser mesh of k-points may change the gradient by up to a quarter, or by 0.04 × 10²¹ V/m² where it is small.", "Where the asymmetry is near 1, Vzz's sign and axis say little."]}, "run_times": {"this_property": ["r²SCAN single point with electric field gradients (10 atoms, 1,800 k-points): 4.0 min on 4 vCPUs (Intel Xeon).", "r²SCAN single point with electric field gradients on a coarser k-mesh as a check (10 atoms, 864 k-points): 2.2 min on 4 vCPUs (Intel Xeon).", "r²SCAN single point (10 atoms, 384 k-points): 43 s on 4 vCPUs (AMD EPYC).", "Together these used 28 vCPU-minutes."]}}